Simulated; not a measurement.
{"formula": "RaCo2(PO4)2", "space_group": "R-3", "property": "band gap", "method": {"name": "HSE06, without phonons or spin–orbit coupling, but for the values that name the coupling", "program": "dft", "known_error": "In our tests on 44 magnetic insulators of 3d metals, HSE06 missed the measured gap, mostly an edge of absorption, by 0.7 eV on average, and was usually too wide."}, "notes": ["The least direct gap is taken within one spin.", "HSE06's band edges were sought on its k-mesh, at points where the ground state's bands lie at or near their edges, and where its own levels pointed to a narrower gap. So a place that symmetry doesn't fix is usually taken from those bands, and is only rough.", "Excitations within a partly filled d shell can absorb light far below this gap.", "That is with the moments along c, and is only an estimate, since a magnet's band edges may be other states in the two methods.", "Coordinates of k are in the reciprocal axes of the conventional cell.", "The remaining notes are on the crystal's structure and ground state.", "Nearly all the compounds of Ra from which the hull is built are copies of like elements' compounds, so a missing competing phase is likelier than usual.", "r²SCAN+U can choose the wrong magnetic order, or give one to a crystal that really has none."], "caution": "Some of these results are doubtful; see the notes after them.", "values": {"band_gap_eV": 3.96, "gap_type": "indirect", "valence_top_at": "near k = (0.33, 0.33, 0)", "conduction_bottom_at": "Γ", "least_direct_gap_eV": 4.3, "least_direct_gap_at": "near k = (0.29, 0.29, 0)", "band_gap_with_spin_orbit_eV": 3.96, "sizes_of_the_largest_moments_within_atomic_spheres_μB": {"Co": 2.64}}, "structure": {"cell": {"a": 4.878, "c": 23.94}, "sites": [["Ra", "3a", 0, 0, 0], ["Co", "6c", 0, 0, 0.1697], ["P", "6c", 0, 0, 0.4281], ["O", "6c", 0, 0, 0.3647], ["O", "18f", 0.0098, 0.3073, 0.5509]], "relaxed_in": "r²SCAN+U (U = 2.3 eV on Co)", "starting_structure": "a guess, made by putting other elements into another crystal's structure, with its cell estimated from like compounds, by learned potentials and a fit to DFT's volumes"}, "ground_state": {"method": "r²SCAN+U", "program": "dft", "energy_above_hull_meV_per_atom": 0, "band_gap_eV": 2.87, "band_gap_with_spin_orbit_eV": 2.87, "magnetic_order": "ferromagnetic", "kind_of_order_is_decided_in_this_method": false}, "notes_on_the_results": {"notes": ["Those differ slightly, which adds to the error of any difference between the runs, and can by itself fail a check.", "Both edges belong to the minority spin.", "HSE06's state is the lower of two that were found with the d or f orbitals filled differently, by 129 meV per atom.", "Spin–orbit coupling doesn't change the gap in r²SCAN+U on this structure, and so is taken not to change HSE06's.", "The remaining notes are on the crystal's structure and ground state.", "The magnetic order is undecided, since the lowest states are too close to rank with confidence."]}, "run_times": {"this_property": ["HSE06 single point with band energies (13 atoms, 49 k-points, bands at 5 k-points, spin-polarised): 7.4 min on 16 vCPUs (Intel Xeon).", "PBEsol+U single point, 5 runs (13 atoms, 25 k-points, spin-polarised): 10 s to 1.8 min each on 4 vCPUs (Intel Xeon), summing to 4.6 min.", "PBEsol+U search for the lowest filling of the orbitals (13 atoms, 25 k-points, spin-polarised, light settings): 2.9 min on 4 vCPUs (Intel Xeon).", "HSE06 single point with band energies (13 atoms, 49 k-points, bands at 5 k-points, spin-polarised): 57 s on 16 vCPUs (Intel Xeon).", "Together these used 2.7 vCPU-hours."]}}